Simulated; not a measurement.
{"property": "migration barrier, by several methods", "host": "TiO2", "host_structure": "rutile", "defect": "interstitial Al", "charge": 3, "unpaired_electrons": 0, "definition": "The highest point of the lowest path that was found on which the guest can travel without end in at least one direction, counted from the defect's lowest form (a form is a relaxed local minimum), at a fixed charge and spin. As for diffusion in equilibrium, the path needn't pass through that form, though a guest that starts there has to get out of it first. The guest may take a host atom's site while that atom stays beside it (within 3.3 Å for the lowest form, unless the path has a lower one, and about 4.5 Å on the way, or 0.3 Å more in the larger cell). It leaves out the energy to form the defect, and any trapping at others. That path is r²SCAN's, for travel along [0 0 1]. A rough first look in r²SCAN tried the charges +3 and +1, and set aside +1, for which it had no lowest form that held its carriers. This one was taken as the only one left. It needn't be the stable one at a given Fermi level.", "in_every_method": "The structures are r²SCAN's, in fixed supercells on the host's r²SCAN lattice, and the other methods' values are at those. A method shares the doubts of those that it builds on. There is no zero-point, thermal or spin–orbit term, and the two functionals have no added dispersion term. The values are for supercells with no spin polarisation, and a state with opposite moments on two parts of the defect can be lower. A charged cell has a uniform background, and no correction, which would nearly cancel in a barrier.", "check_against_measurements": "The only measured barriers of interstitials in oxides were of H, Li and He in TiO₂, SnO₂ and In₂O₃. The methods agreed far better with each other than with those. The search can miss a lower form or path, which no later method would mend, and a measured barrier can include trapping or be along a harder direction.", "methods": [{"method": "r²SCAN", "program": "dft", "how": "Plane-wave PAW DFT, on the host's r²SCAN lattice, with the supercell fixed and all atoms free. Forms were relaxed from many starts and joined by climbing-image elastic bands, in r²SCAN at 420 eV, in 72 sites with one mean-value k-point. The search then went on from its low forms and hops in 270 sites with one mean-value k-point. In all it took 80 relaxations and 44 bands in r²SCAN. r²SCAN's barrier is from single points on the deciding structures, at 520 eV with 2×2×2 k-points. Those runs were made earlier, and aren't among the times below.", "known_error": "It missed 5 measured barriers in oxides by 0.42 eV on average (at worst 1.16 too low).", "barrier_eV": 0.34}, {"method": "HSE06", "program": "dft", "how": "r²SCAN's value, plus the change from r²SCAN to HSE06 in self-consistent single points, in 72 sites at 520 eV with one mean-value k-point.", "known_error": "It missed 5 measured barriers in oxides by 0.44 eV on average (at worst 1.17 too low).", "barrier_eV": 0.32}, {"method": "RPA+ on r²SCAN's orbitals", "program": "dft", "how": "r²SCAN's value, plus the change from r²SCAN to exact exchange with random-phase correlation and a local short-range correction, evaluated once on r²SCAN's orbitals. That is for the whole cell of 72 sites at 500 eV, without the cores' correlation, at the one k-point (½, ½, 0).", "known_error": "It missed 5 measured barriers in oxides by 0.47 eV on average (at worst 1.16 too low). Another k-point moved its change by up to 0.24 eV in a test with a small gap, and by 0.03 or less in four others.", "barrier_eV": 0.32, "each_run_with_its_scf": ["11.7 minutes on 32 vCPUs, with 17 GiB", "11.1 minutes on 32 vCPUs, with 17 GiB"]}, {"method": "RPA+ on HSE06's orbitals", "program": "dft", "how": "HSE06's value, plus the change from HSE06 to exact exchange with random-phase correlation and a local short-range correction, evaluated once on HSE06's orbitals. That is for the whole cell of 72 sites at 500 eV, without the cores' correlation, at the one k-point (½, ½, 0).", "known_error": "It missed 5 measured barriers in oxides by 0.47 eV on average (at worst 1.16 too low). Other k-points moved its change by up to 0.05 eV in five hops in Si and Ge.", "barrier_eV": 0.3, "each_run_with_its_scf": ["13.2 minutes on 32 vCPUs, with 22 GiB", "14.7 minutes on 32 vCPUs, with 22 GiB"]}, {"method": "CCSD(T) embedded in RPA+", "program": "dft", "how": "The value in RPA+ on HSE06's orbitals, plus the change when coupled cluster with singles, doubles and perturbative triples replaces it for 48 electrons on and around 1 Al and 6 O, in the same cell and at the same k-point. It keeps about 8 to 11 virtual natural orbitals for each occupied one, with an MP2 correction for more. The rest of the crystal stays in RPA+.", "known_error": "It missed 5 measured barriers in oxides by 0.46 eV on average (at worst 1.13 too low). A larger region or more virtual orbitals moved it by up to 0.03 eV in five simple closed-shell hops.", "barrier_eV": 0.31, "each_run_with_its_scf_and_rpa": ["31.2 minutes on 32 vCPUs, with 24 GiB", "28.3 minutes on 32 vCPUs, with 22 GiB"]}], "warnings_in_those_runs": {"correlation_precision": "With these settings, the correlated method runs partly below double precision."}, "structures": {"about": "r²SCAN's places in the smaller cell, in Å, of the atoms near the change, at the minimum and then at the saddle, where like atoms are paired by nearness. The saddle needn't lie beside the minimum, so the arrows needn't show a single hop, and an atom's periodic image may be nearer to the guest than the place that is shown. A star marks CCSD(T)'s region.", "unit_cell_ang": [[4.597, 0.0, 0.0], [0.0, 4.597, 0.0], [0.0, 0.0, 2.953]], "supercell_ang": [[9.194, 0.0, 0.0], [0.0, 9.194, 0.0], [4.597, 4.597, 8.86]], "atoms": ["Al* 0.00 0.00 0.00 → 0.00 0.00 -0.72", "O* 1.50 -0.95 0.00 → 1.36 -0.87 -0.05", "O* -1.50 0.95 0.00 → -1.37 0.87 -0.05", "O* 0.73 1.24 -1.31 → 0.86 1.36 -1.42", "O* -0.73 -1.24 -1.31 → -0.86 -1.36 -1.43", "O* -0.73 -1.24 1.31 → -0.86 -1.41 1.41", "O* 0.73 1.24 1.31 → 0.86 1.41 1.41", "Ti -0.08 2.66 0.00 → -0.06 2.62 0.02", "Ti 0.08 -2.66 0.00 → 0.06 -2.62 0.02", "Ti -2.50 0.02 -1.50 → -2.62 -0.06 -1.51", "Ti 2.50 -0.02 -1.50 → 2.62 0.06 -1.50", "O 1.44 -0.88 -2.95 → 1.41 -0.87 -2.89", "O -1.44 0.88 -2.95 → -1.41 0.87 -2.89", "Ti 2.50 -0.02 1.50 → 2.30 0.02 1.51", "Ti -2.50 0.02 1.50 → -2.31 -0.01 1.50", "Ti -0.03 2.11 -2.90 → -0.03 2.28 -2.99", "Ti 0.04 -2.12 -2.90 → 0.02 -2.29 -2.99"]}, "run_times": ["r²SCAN single point, in the DFT code, 2 runs (73 atoms): 5 to 8 s each on 16 vCPUs (AMD EPYC).", "HSE06 single point, in the DFT code, 2 runs (73 atoms): 29 s each on 16 vCPUs (AMD EPYC).", "RPA+ single point on r²SCAN's orbitals, in the DFT code, 2 runs (73 atoms): 669 to 703 s each on 32 vCPUs (AMD EPYC).", "RPA+ single point on HSE06's orbitals, in the DFT code, 2 runs (73 atoms): 791 to 880 s each on 32 vCPUs (AMD EPYC).", "CCSD(T) within RPA+ single point on HSE06's orbitals, in the DFT code, 2 runs (73 atoms): 1,701 to 1,873 s each on 32 vCPUs (AMD EPYC)."]}